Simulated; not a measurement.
{"formula": "Ni4PtSn", "space_group": "P6/mmm", "property": "orbital make-up of the electronic states", "method": {"name": "r²SCAN, with Löwdin's projections of the states", "program": "our DFT code", "known_error": "In our tests on 61 crystals, our DFT code and VASP agreed within 0.05 eV on a centre and 1 point on a share nine times in ten, but another choice of orbitals often changes a share by 10 to 60% of itself, and typically moves a centre by 0.1 eV, or by 0.3 for an early metal's d and 0.7 for a metal's p."}, "notes": ["Our DFT code projects the states on free atoms' orbitals, made orthogonal by Löwdin's method, and our own script averages over energy, so counts and shares are approximate.", "A shell's centre is the mean energy of the middle 80% of its filled states, over all its element's atoms, and its marks are the means around their 10% and 90% points. Its count includes its share of the bonds, so a formally empty shell has one too.", "Energies are from the Fermi level, and states are counted down to −12 eV, or −17 for Sn 5s and Sn 5p. A shell may have gaps between its marks, so its centre is a mean and needn't be a level. Weight in a distant band can pull a mark far out, and the centre too.", "Densities of states are of both spins, and are converged to about 5%, except beside narrow peaks and in dips. Those at the Fermi level are averaged over about 0.1 eV, so beside a steep edge they take in its tail.", "The rest of the states lies in shells that aren't named, such as most elements' outer s, or in no orbital, as between the atoms. Most metals' empty p shells aren't projected on, so their neighbours' counts and shares take in part of that weight.", "These states are calculated without spin–orbit coupling, which would split Pt 5d and Sn 5p.", "The remaining notes are on the crystal's structure and ground state.", "r²SCAN can give a metal moments that are too large, or that the real one lacks, and can choose the wrong order."], "structure": {"cell": {"a": 4.119, "c": 5.266}, "sites": [["Ni", "4h", "1/3", "2/3", 0.2386], ["Pt", "1a", 0, 0, 0], ["Sn", "1b", 0, 0, 0.5]], "relaxed_in": "r²SCAN", "starting_structure": "a calculated one from the Alexandria database"}, "values": {"filled_shells": {"Ni 3d": {"electrons_per_atom": 8.9, "centre_eV": -1.97, "lower_mark_eV": -3.9, "upper_mark_eV": -0.7}, "Pt 5d": {"electrons_per_atom": 9.1, "centre_eV": -3.96, "lower_mark_eV": -5.8, "upper_mark_eV": -1.2}, "Sn 5s": {"electrons_per_atom": 1.4, "centre_eV": -8.91, "lower_mark_eV": -10.7, "upper_mark_eV": -3.6}, "Sn 5p": {"electrons_per_atom": 3.1, "centre_eV": -4.71, "lower_mark_eV": -7.2, "upper_mark_eV": -1.6}}, "states_at_the_fermi_level_per_eV_per_atom": 1.14, "mean_states_per_eV_per_atom_in_ranges_from_the_fermi_level": {"−1.5 to 0 eV": 1.79, "−0.3 to 0 eV": 0.92, "0 to 0.3 eV": 0.83, "0 to 1.5 eV": 0.53}, "shares_at_the_fermi_level_percent": {"Ni 3d": 84, "Pt 5d": 7, "Sn 5p": 4, "Sn 5s": 1, "the rest": 5}, "states_at_the_fermi_level_per_eV_per_atom_of_its_element": {"Ni 3d": 1.43, "Pt 5d": 0.49, "Sn 5s": 0.048, "Sn 5p": 0.24}}, "ground_state": {"method": "r²SCAN", "program": "our DFT code", "energy_above_hull_meV_per_atom": 131, "magnetic_order": "ferromagnetic"}, "notes_on_the_results": {"notes": ["Within 1.5 eV of the Fermi level the density of states, per eV and atom and averaged over about 0.1 eV, is highest (2.94) at −1.05 eV. It stays above half of that from −2.73 to −0.68 eV, which reaches beyond those 1.5 eV. Within 1.5 eV of the Fermi level it is lowest (0.26) at the upper end of that range."]}, "run_times": {"this_property": ["Our DFT code, r²SCAN single point with density of states (6 atoms, 700 k-points, 4,212-point k-mesh for the density of states, spin-polarised): 34 s on 16 vCPUs (Intel Xeon)."]}}